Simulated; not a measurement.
{"formula": "TbRu2Ge2", "space_group": "I4/mmm", "property": "electric field gradients and quadrupole couplings", "method": {"name": "r²SCAN", "program": "our DFT code", "known_error": "In our tests on 74 crystals, 83 quadrupole couplings of various elements lay typically 10% from the measured ones, and within 25% four times in five, though small ones can be far off."}, "notes": ["The gradients are for atoms at rest. Vzz is the tensor's principal value of largest size. A coupling is the size of eQVzz/h, for the isotope's tabulated quadrupole moment Q (Stone, IAEA, INDC(NDS)-0833, 2021).", "In our tests on five metals of lanthanides with 4f in the core, each relaxed in both codes, our DFT code's and VASP's gradients at atoms other than the lanthanide and Pt differed by up to a quarter, and small ones and their asymmetries by more.", "Any hyperfine field from the 4f moments of Tb is left out.", "The remaining notes are on the crystal's structure and ground state.", "Tb is calculated as trivalent, with its 4f electrons held in the core, so their moment and levels are left out. Its PAW file is pslibrary's, regenerated with an added f projector that was set by agreement with VASP."], "caution": "Some of these results are doubtful; see the notes after them.", "values": {"sites": {"Tb": {"Vzz_1e21_V_per_m2": null}, "Ru": {"Vzz_1e21_V_per_m2": 4.54, "asymmetry": 0.0, "isotope": "101Ru", "quadrupole_coupling_size_MHz": 50.5, "highest_NQR_line_MHz": 15.2}, "Ge": {"Vzz_1e21_V_per_m2": 6.94, "asymmetry": 0.0, "Vzz_axis": "along c (towards a neighbouring Ge)", "isotope": "73Ge", "quadrupole_coupling_size_MHz": 32.9, "highest_NQR_line_MHz": 5.48}}}, "structure": {"cell": {"a": 4.24, "c": 9.809}, "sites": [["Tb", "2a", 0, 0, 0], ["Ru", "4d", 0, 0.5, 0.25], ["Ge", "4e", 0, 0, 0.369]], "relaxed_in": "r²SCAN", "starting_structure": "a measured one from the Crystallography Open Database"}, "ground_state": {"method": "r²SCAN", "program": "our DFT code", "energy_above_hull_meV_per_atom": 0, "magnetic_order_without_4f_moments": "none"}, "notes_on_the_results": {"notes": ["In 10²¹ V/m², Vzz comes out as −18.8 (asymmetry 0.00) at Tb. That isn't given as a value, since the 4f electrons are frozen as a round shell, which leaves out their own gradient.", "By Löwdin's projections, Ge's p orbital along the axis of Vzz holds 0.91 electrons, and the two across it 1.01 each on average. These counts move charge from anions to cations, so they compare only between sites with like neighbours, and to about 0.03 electron. In our tests an imbalance of under 0.2 electron followed the gradient poorly.", "At Ru, a coarser mesh of k-points may change the gradient by up to a quarter, or by 0.04 × 10²¹ V/m² where it is small."]}, "run_times": {"this_property": ["Our DFT code, r²SCAN single point with electric field gradients, 2 runs (5 atoms): 16 s (2,025 k-points) and 29 s (4,500 k-points) on 4 vCPUs (AMD EPYC).", "Our DFT code, r²SCAN single point (5 atoms, 972 k-points): 12 s on 4 vCPUs (AMD EPYC).", "Together these used 3.8 vCPU-minutes."]}}